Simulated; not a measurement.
{"formula": "KPuO4", "space_group": "C2/c", "property": "Bader charges", "method": {"name": "r²SCAN+U (U = 1 eV on Pu), with Bader's analysis of the density", "program": "our DFT code", "known_error": "In our tests on over 100 crystals, our DFT code's and VASP's mean charges of an element differed by 0.01 e in the median, and by about 0.3 e at most, in perchlorates, where our DFT code's match a calculation with all the electrons."}, "notes": ["Sites are numbered by element in the order of the structure's list, and are given only where an element's atoms differ by 0.05 e or more.", "A Bader charge is not an oxidation state: in a salt it's usually smaller, and in an alloy it also counts how the atoms share the space.", "Our own script averages the atoms' charges, and gives any maximum of the density on a bond between two like atoms of a non-metal or metalloid to those atoms.", "The values leave out spin–orbit coupling.", "The remaining notes are on the crystal's structure and ground state.", "With spin–orbit coupling a gap in r²SCAN+U is usually too narrow, so it needn't be nearer the real one than the gap without.", "r²SCAN+U can choose the wrong magnetic order, or give one to a crystal that really has none."], "caution": "The crystal's structure or ground state is in some doubt; see the notes after the results.", "structure": {"cell": {"a": 12.386, "b": 5.398, "c": 5.968, "beta": 106.25}, "sites": [["K", "4e", 0, 0.2037, 0.25], ["Pu", "4c", 0.25, 0.25, 0], ["O", "8f", 0.1121, 0.385, 0.9296], ["O", "8f", 0.1926, -0.0149, 0.1595]], "relaxed_in": "r²SCAN+U (U = 1 eV on Pu)", "starting_structure": "a calculated one from the Alexandria database"}, "values": {"mean_charges_e": {"K": 0.89, "Pu": 2.79, "O": -0.92}, "charges_of_unlike_sites_e": {"O1": -0.85, "O2": -0.99}, "mean_basin_volumes_Å3": {"K": 19.5, "Pu": 13.5, "O": 15.7}}, "ground_state": {"method": "r²SCAN+U", "program": "our DFT code", "energy_above_hull_meV_per_atom": 54, "magnetic_order": "antiferromagnetic"}, "notes_on_the_results": {"notes": ["The remaining notes are on the crystal's structure and ground state.", "The ground state's moments on plutonium are the spins alone, without the orbital moments that spin–orbit coupling brings. The real moments on plutonium, and their order, may be quite different, or they may vanish."]}, "run_times": {"this_property": ["Our DFT code, r²SCAN+U single point with Bader charges (12 atoms, 243 k-points, spin-polarised): 2.6 min on 16 vCPUs (Intel Xeon)."]}}